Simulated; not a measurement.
{"formula": "SrMgB2O5", "space_group": "P2_1/c", "property": "point defect", "of": {"defect": "Si on B's site", "site": ["B", "4e", 0.3558, 0.6334, 0.1172]}, "method": {"name": "HSE06 supercell at one k-point, with the atoms held where r²SCAN left them after a search in PBEsol, and corrected for its size", "program": "VASP 6.6.1, with our DFT code for the band gap and the permittivities, and pydefect 0.10.1 for the correction"}, "notes": ["Charges from +1 to −1 were calculated, in a supercell of 144 atoms whose images lie 12.4 Å apart. There, at one mean-value k-point, away from Γ, VASP relaxed eleven defect structures with PBEsol, and then, with r²SCAN, the best at each charge that the defect held. A relaxation stops, often at its first step in the second functional, once it is predicted to gain under 4 meV more in the first or 8 meV in the second, and that gain is counted. One that runs out of steps may have up to 50 meV left. The size correction (after Kumagai and Oba) uses a static permittivity of 6.9 to 9.0 by axis. Of two sites it is on the one that is lowest at a charge of +1, by 0.25 eV in PBEsol. Its other charges were started only there, and on another site its levels may differ.", "Only the nearest neighbours are listed, so longer bonds may be left out.", "The remaining notes are on the crystal's structure and ground state.", "The gap in r²SCAN is typically 20 to 30% too narrow, by our tests."], "caution": "Some of these results are doubtful; see the notes after them.", "structure": {"cell": {"a": 6.466, "b": 5.333, "c": 12.036, "beta": 102.59}, "sites": [["Sr", "4e", 0.1852, 0.1097, 0.1905], ["Mg", "4e", 0.347, 0.5857, 0.3945], ["B", "4e", 0.183, 0.0904, 0.4325], ["B", "4e", 0.3558, 0.6334, 0.1172], ["O", "4e", 0.1281, 0.1817, 0.8845], ["O", "4e", 0.1514, 0.6226, 0.8699], ["O", "4e", 0.2849, 0.082, 0.5493], ["O", "4e", 0.3774, 0.6036, 0.2303], ["O", "4e", 0.3978, 0.6493, 0.5666]], "relaxed_in": "r²SCAN", "starting_structure": "a calculated one from the Materials Project"}, "values": {"host_band_gap_eV": 6.62, "stable_charges": [1, -1], "transition_levels": [{"charges": "+1/-1", "above_valence_band_eV": 4.55, "below_conduction_band_eV": 2.07}]}, "ground_state": {"method": "r²SCAN", "program": "our DFT code", "energy_above_hull_meV_per_atom": 0, "magnetic_order": "none"}, "notes_on_the_results": {"notes": ["VASP then ran HSE06 on three of the defect's structures and on the perfect cell, with the atoms held. Those are the states that were stable in r²SCAN or might become so, and the hybrid hasn't tested any other charge. The valence-band top is the perfect cell's highest level, moved by r²SCAN's step from its k-point to the true top, and the gap of 6.6 eV is HSE06's by our DFT code.", "As the Fermi level rises through the gap, the defect's charge goes from +1 to −1. (+1/−1) lies 4.55 eV above the valence-band top and 2.07 eV below the conduction-band bottom. It takes more than one electron at once (negative U), and there the charge 0 lies 0.45 eV higher.", "Counting from the valence-band top, the study from r²SCAN's energies, in the same gap, has (+1/−1) at 4.52 eV.", "At a charge of +1, it has 4 O at 1.58 to 1.70 Å, where B had 3 O at 1.35 to 1.43 Å, and lies 0.6 Å off the site, and one O atom has moved 1.1 Å towards the defect's site. At a charge of −1, it has 3 O at 1.62 to 1.69 Å, where B had 3 O at 1.35 to 1.43 Å, and lies 0.5 Å off the site.", "HSE06 often makes so wide a gap too narrow, by a few tenths of an eV or, in the widest, by over 2 eV, so levels may lie further from one edge or both than is given, and one just inside the true gap may be missed."], "on_the_method": {"known_error": "Twenty donors' levels were 0.13 eV from measured ones on average, but the eight deeper than 0.1 eV were 0.3 off and the worst 1.2."}}, "run_times": {"this_property": ["Our DFT code, r²SCAN single point (36 atoms, 24 k-points): 11 s on 4 vCPUs (AMD EPYC).", "Our DFT code, HSE06 single point with band energies (36 atoms, 12 k-points, bands at 2 k-points): 89 s on 16 vCPUs (AMD EPYC).", "Our DFT code, r²SCAN single point with band energies (36 atoms, 60 k-points, bands at 4 k-points): 10 s on 16 vCPUs (AMD EPYC).", "Our DFT code, r²SCAN DFPT Γ-point phonons, permittivity and Born charges with their ground state (36 atoms, 24 k-points, further k-points of its own for the field's response): 1.8 min on 16 vCPUs (AMD EPYC).", "pydefect, finite-size charge corrections, 12 runs: 2 to 3 s each on 4 vCPUs, summing to 31 s.", "Its runs, timed or not, include those on the perfect crystal, and the semilocal search for the defect's structures."]}}